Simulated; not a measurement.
{"formula": "Sb2O3", "space_group": "Pccn", "property": "point defect", "of": {"defect": "Fe on Sb's site"}, "method": {"name": "HSE06 supercell at one k-point, with the atoms held where r²SCAN left them after a search in PBEsol, and corrected for its size", "program": "VASP 6.6.1, with our DFT code for the band gap and the permittivities, and pydefect 0.10.1 for the correction", "known_error": "Twelve levels of V to Ni in five semiconductors, none an oxide or halide, lay 0.2 eV too near the valence band on average and up to 0.75."}, "notes": ["Charges from +1 to −3 were calculated, in a supercell of 80 atoms whose images lie 10.9 Å apart. There, at one mean-value k-point, away from Γ, VASP relaxed 25 defect structures with PBEsol, and then, with r²SCAN, the best at each charge that the defect held. A relaxation stops, often at its first step in the second functional, once it is predicted to gain under 4 meV more in the first or 8 meV in the second, and that gain is counted. One that runs out of steps may have up to 50 meV left. The size correction (after Kumagai and Oba) uses a static permittivity taken as 13 to over 200 by axis. In our DFT code's perturbation theory with r²SCAN a polar vibration is too near zero in frequency to fix the permittivity, and that vibration is taken as real and very soft.", "Only the nearest neighbours are listed, so longer bonds may be left out.", "The remaining notes are on the crystal's structure and ground state.", "The gap in r²SCAN is typically 20 to 30% too narrow, by our tests."], "caution": "Some of these results are doubtful; see the notes after them.", "structure": {"cell": {"a": 5.029, "b": 12.519, "c": 5.438}, "sites": [["Sb", "8e", 0.0465, 0.1274, 0.1786], ["O", "4c", 0.25, 0.25, 0.5247], ["O", "8e", 0.152, 0.0592, 0.8567]], "relaxed_in": "r²SCAN", "starting_structure": "a measured one from the Crystallography Open Database"}, "values": {"host_band_gap_eV": 3.19, "stable_charges": [1, 0, -1, -3], "further_charges_may_be_stable": true, "transition_levels": [{"charges": "+1/0", "above_valence_band_eV": 0.15, "below_conduction_band_eV": 3.05}, {"charges": "0/-1", "above_valence_band_eV": 0.82, "below_conduction_band_eV": 2.37}, {"charges": "-1/-3", "above_valence_band_eV": 3.15, "below_conduction_band_eV": 0.05}]}, "ground_state": {"method": "r²SCAN", "program": "our DFT code", "energy_above_hull_meV_per_atom": 0, "magnetic_order": "none"}, "notes_on_the_results": {"notes": ["VASP then ran HSE06 on five of the defect's structures and on the perfect cell, with the atoms held. Those are the states that were stable in r²SCAN or might become so, with any other spin that lay lowest in PBEsol but that neither of the two could hold, and the hybrid hasn't tested any other charge. The valence-band top is the perfect cell's highest level, moved by r²SCAN's step from its k-point to the true top, and the gap of 3.2 eV is HSE06's by our DFT code. These values leave out spin–orbit coupling, which hardly changes the ground state's gap.", "As the Fermi level rises through the gap, the defect's charge goes from +1 to 0, then −1, then −3. (+1/0) lies 0.15 eV above the valence-band top and 3.05 eV below the conduction-band bottom. (0/−1) lies 0.82 eV above the valence-band top and 2.37 eV below the conduction-band bottom. (−1/−3) lies 3.15 eV above the valence-band top and 0.05 eV below the conduction-band bottom. It takes more than one electron at once, but there the charge −2 lies 0.01 eV higher, so near that a negative U isn't shown.", "Counting from the valence-band top, the study from r²SCAN's energies, in the same gap, has (+1/0) at 0.55 eV; (0/−1) at 1.32 eV; (−1/−2) at 2.91 eV.", "At a charge of −1, with four unpaired electrons and 94% of the atoms' spin on one Fe, it has 3 O at 1.89 to 1.97 Å, where Sb had 3 O at 1.99 to 2.03 Å, and lies 0.7 Å off the site. At a charge of 0, with three unpaired electrons and 95% of the atoms' spin on one Fe, it has 4 O at 1.77 to 1.95 Å, where Sb had 3 O at 1.99 to 2.03 Å, and lies 1.0 Å off the site. At a charge of −3, with four unpaired electrons and 92% of the atoms' spin on one Fe, it has 3 O at 1.91 to 2.03 Å, where Sb had 3 O at 1.99 to 2.03 Å, and lies 1.0 Å off the site, and one O atom has moved 0.9 Å off its site. At a charge of +1, with four unpaired electrons and 88% of the atoms' spin on one Fe, it has 4 O at 1.75 to 1.89 Å, where Sb had 3 O at 1.99 to 2.03 Å, and lies 0.9 Å off the site.", "At a charge of −1, HSE06 leaves a force of 0.8 eV/Å, net of any in the perfect cell, on an atom, so that state might gain up to some tenths of an eV by relaxing.", "Where Fe has a partly filled d or f shell, its levels are less sure, since its structures and spins come from semilocal functionals, and a hybrid too can misplace such a shell. That near the conduction-band bottom, and at so high a charge, (−1/−3) may not lie in the gap at all, given the error of the correction for the cell's size.", "In r²SCAN another spin lay about as low at a charge of 0. The hybrid may not have been run with that spin, so such a charge may be more stable than it seems here.", "The study in r²SCAN doesn't count a charge of −3, since a carrier is too loosely held there. By that study one electron traps itself in the perfect crystal, and gains 0.21 eV. So the last electron may belong or pass to the host, and that charge may not be stable. HSE06 often makes so wide a gap too narrow, by a few tenths of an eV or, in the widest, by over 2 eV, so levels may lie further from one edge or both than is given, and one just inside the true gap may be missed.", "Another form of this crystal is 2 meV per atom lower, so this one may be unstable to a distortion that this supercell can't hold.", "The remaining notes are on the crystal's structure and ground state.", "The crystal's relaxation moved far from the starting structure."]}, "run_times": {"this_property": ["Our DFT code, r²SCAN single point, 2 runs (20 atoms): 8 s (36 k-points) and 15 s (120 k-points) on 4 vCPUs (AMD EPYC).", "Our DFT code, HSE06 single point (20 atoms, 36 k-points): 53 s on 16 vCPUs (AMD EPYC).", "Our DFT code, r²SCAN single point with band energies (20 atoms, 64 k-points, bands at 4 k-points): 12 s on 4 vCPUs (AMD EPYC).", "Our DFT code, r²SCAN DFPT Γ-point phonons, permittivity and Born charges with their ground state (20 atoms, 48 k-points, further k-points of its own for the field's response): 69 s on 16 vCPUs (AMD EPYC).", "Our DFT code, r²SCAN DFPT Γ-point phonons with their ground state (20 atoms, 160 k-points): 1.7 min on 16 vCPUs (AMD EPYC).", "pydefect, finite-size charge corrections, 29 runs: 3 to 5 s each on 4 vCPUs, summing to 2.1 min.", "Its runs, timed or not, include those on the perfect crystal, and the semilocal search for the defect's structures."]}}